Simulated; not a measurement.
{"series": "Guests making the same hops into vacancies of amorphous Ta₄N, in which only the guest changes", "guest": "Ag", "host": "amorphous Ta₄N", "what": "One Ag atom on a site of Ta, hopping into a vacancy of that site's element beside it. A real glass needn't diffuse by vacancies, which can close up, above all when it's warm.", "method": "Plane-wave PAW DFT in our DFT code, in neutral cells at the host's own lattice, with a Gaussian smearing of 0.1 eV and no vibrational terms. r²SCAN relaxed the atoms to about 0.025 eV/Å, and ran climbing-image elastic bands to 0.06, at the one k-point (¼, ¼, ¼) and without the program's default test that a top has only one unstable direction. Its energies are single points with a search for lower electronic states, on a shifted 2×2×2 mesh, with a smooth cutoff centred on 510 eV, and are extrapolated to no smearing. PBEsol and RPBE have the same structures, scaled to the host's volume in that functional, with no relaxation or search of their own, so a very low barrier can come out negative. They start from r²SCAN's state, or for a foreign guest from V to Ni afresh, with a moment on it.", "search": "The learned potential PET-MAD-S 1.6 tried 24 random vacancies, each with up to three of its nearest like atoms. 21 stayed open at both ends of a hop with a barrier, and each took its easiest such hop. r²SCAN ran 12 of them for the host's own atom, and these are among those that it confirmed. So they aren't a fair sample of all its sites, and probably favour that atom over a guest. A guest starts from that atom's band. The potential also relaxed three bowed paths for it, and r²SCAN ran the lowest that went another way, if that was about as low. Other neighbours' hops, and the vacancy's way back round the guest, weren't tried.", "definitions": "The substitution energy is that of exchanging a host atom for the guest, with both elements as reservoirs. It and the binding count from any lower state to which the host relaxed once its atom was put back (host_settled_by_eV). A vacancy's formation energy is against its own element too. The binding is positive where the guest makes the vacancy cheaper to form. The barrier is the path's top over its start. The activation over the host's own atom is the guest's barrier, less that atom's on the same hop and less the binding. An element's reference is its crystal, relaxed in each functional: face-centred cubic Ag; body-centred cubic Ta. A rate is (kT/h) exp(−barrier/kT), with that prefactor assumed, for a guest that is already at the start. It ignores the hop back, and so is no rate of diffusion. Neighbours lie within 0.45 Å of the sum of the two covalent radii. Charges and volumes are Bader's, and are null where the program warned of unstable basins at or beside the guest, and for Be, whose charges proved erratic. Moments are Hirshfeld's, and in a host that is otherwise no magnet a small one on the cell alone may be an artefact. atoms_near lists those within 3.6 Å of the guest, by their x, y and z from it in Å. band is at the one k-point, and gives each image's distance of the guest from its start in Å, and its energy in eV. Of the other bands, an unfinished one was usually stopped as too high, so its top is no saddle, and one to no well ends under 0.05 eV below its top. band's_warnings are the program's own codes. estimated_change_at_a_relaxed_volume_eV comes from the pressures and the bulk modulus, and isn't included in any value.", "lab_check": "This sort of host hasn't been checked. In metallic glasses, changes between guests in the main method's mean activation over the host's own atom missed those in measured activation energies of diffusion by 105% of their size.", "known_errors": "Sites differ, and one guest's barriers in one host scatter by a median 60% of their mean. A missed path leaves a barrier too high. Twice as many bowed paths from another seed moved 48 barriers by a mean of 0.000 eV (0.0% of their mean size). Going from the one k-point to the mesh moved 1309 barriers of voids and vacancies by a mean of 0.05 eV (5% of their mean size), and a 3×3×3 mesh then moved 16 voids' barriers by a mean of 0.02 eV (1% of their mean size). VASP's r²SCAN, on the same structures, differed from 23 barriers by a mean of 0.005 eV (0.5% of their mean size). The test of a top's order left 13 voids' barriers unchanged, 12 of them in metallic glasses. Three more, in trial cells of nitrides, gave no comparison, as the repeat found a lower start. No larger cell was tried.", "the_host": {"cells": "3 periodic cells with no surface, chosen from four or five for a low energy and no strong Bragg peak, though so small a cell can be partly ordered or demixed. Learned potentials quenched them from the melt (NEP89, under 1 GPa, at about 200 K/ps; PET-MAD-S 1.6 at about 300 K/ps), with springs to keep hot anions from pairing. The learned PET-MAD-S 1.6 annealed each briefly and kept whichever of 650 or more local disturbances, swaps of unlike atoms among them, lowered it, and r²SCAN relaxed it to about zero stress. Such a glass can still settle further, and a deposited film can be more porous, less pure or crystalline.", "atoms_in_a_cell": {"N": 20, "Ta": 80}, "in_r²SCAN_without_spin": {"density_g_cm3": 15.5, "one_cell's_rough_bulk_modulus_GPa": 220, "states_at_the_Fermi_level_per_eV_and_atom": 0.56, "mean_Bader_charges_e": {"N": -1.79, "Ta": 0.45}}}, "over_the_hops": {"on_Ta_sites": {"substitution_energy_eV": {"count": 4, "mean": {"r²SCAN": 1.85, "PBEsol": 1.72, "RPBE": 1.73}, "r²SCAN's_range": [1.24, 2.52], "methods'_agreement_beyond_0.05_eV": {"on_each_member's_sign": {"agree": 4, "disagree": 0}, "on_each_pair's_order": {"agree": 6, "disagree": 0}}}, "binding_to_the_vacancy_eV": {"count": 2, "mean": {"r²SCAN": 0.09, "PBEsol": 0.05, "RPBE": 0.1}, "r²SCAN's_range": [-0.54, 0.72], "r²SCAN's_standard_error": 0.63, "methods'_agreement_beyond_0.05_eV": {"on_each_member's_sign": {"agree": 2, "disagree": 0}, "on_each_pair's_order": {"agree": 1, "disagree": 0}}}, "barrier_eV": {"count": 2, "mean": {"PBEsol": 0.93, "RPBE": 0.85}, "r²SCAN's_range": [0.37], "r²SCAN's_standard_error": 0.52, "methods'_agreement_beyond_0.05_eV": {"on_each_member's_sign": {"agree": 2, "disagree": 0}, "on_each_pair's_order": {"agree": 1, "disagree": 0}}}, "activation_over_the_host's_own_atom_eV": {"count": 2, "mean": {"PBEsol": -0.13, "RPBE": -0.26}, "r²SCAN's_range": [-0.92], "r²SCAN's_standard_error": 0.65, "methods'_agreement_beyond_0.05_eV": {"on_each_member's_sign": {"agree": 2, "disagree": 0}, "on_each_pair's_order": {"agree": 1, "disagree": 0}}}}}, "hops": [{"hop": 1, "cell": 1, "between_sites_of": "Ta", "barrier_eV": {"RPBE": 1.39}, "end_over_start_eV": {"r²SCAN": 0.31, "RPBE": 0.32}, "substitution_energy_eV": {"r²SCAN": 2.02, "PBEsol": 1.89, "RPBE": 1.84}, "binding_to_the_vacancy_eV": {"r²SCAN": -0.54, "PBEsol": -0.55, "RPBE": -0.47}, "activation_over_the_host's_own_atom_eV": {"PBEsol": 0.49, "RPBE": 0.35}, "barrier_of_the_host's_own_atom_eV": {"r²SCAN": 1.56, "PBEsol": 1.47, "RPBE": 1.51}, "vacancy's_formation_energy_with_no_guest_eV": {"r²SCAN": 3.41, "PBEsol": 3.53, "RPBE": 2.99}, "log10_of_the_hop's_rate_per_s": {"100 °C": {"r²SCAN": -6.0, "PBEsol": -6.0, "RPBE": -5.9, "spread": 0.1}, "400 °C": {"r²SCAN": 2.7, "PBEsol": 2.7, "RPBE": 2.7, "spread": 0.0}}, "in_r²SCAN": {"with_no_vacancy": {"distance_from_the_site_Å": 0.4, "neighbours": {"N": {"count": 1, "shortest_Å": 2.61, "mean_Å": 2.61}, "Ta": {"count": 12, "shortest_Å": 2.7, "mean_Å": 3.1}}, "charge_e": -0.67, "volume_Å³": 19.3, "moment_μB": 0.0}, "at_the_start": {"neighbours": {"N": {"count": 1, "shortest_Å": 2.53, "mean_Å": 2.53}, "Ta": {"count": 12, "shortest_Å": 2.75, "mean_Å": 3.14}}, "charge_e": -0.53, "volume_Å³": 20.0, "moment_μB": 0.0, "atoms_near": "N -1.99 1.21 -1.00; Ta 1.96 -1.93 0.07; N -0.36 -0.73 -2.71; Ta 1.24 2.56 0.49; Ta -0.02 -1.71 2.34; Ta -0.67 1.49 2.41; Ta -2.98 0.49 0.68; Ta 2.78 0.88 -1.19; Ta -2.31 -0.41 -2.24; Ta -1.59 -2.80 0.45; Ta 2.65 0.32 1.87; Ta -1.44 2.93 0.03; Ta -0.39 -2.69 -2.03; Ta 1.69 -0.99 -2.98"}, "at_the_top": {"neighbours": {"N": {"count": 3, "shortest_Å": 2.21, "mean_Å": 2.37}, "Ta": {"count": 7, "shortest_Å": 2.69, "mean_Å": 3.06}}, "charge_e": 0.0, "volume_Å³": 18.7, "moment_μB": 0.0, "atoms_near": "N -2.17 0.05 0.42; N -0.48 -1.88 -1.32; N 1.81 0.00 -1.79; Ta 1.17 1.45 1.94; Ta 2.74 -0.25 0.17; Ta -1.63 1.82 1.49; Ta -2.48 -1.57 -0.89; Ta 1.59 -2.15 -1.63; Ta 2.28 2.08 -1.53; Ta 0.23 3.44 -0.58; N 0.09 3.20 1.53"}, "moving_most_across_the_top": "the guest", "at_the_end": {"neighbours": {"N": {"count": 1, "shortest_Å": 2.44, "mean_Å": 2.44}, "Ta": {"count": 11, "shortest_Å": 2.83, "mean_Å": 3.1}}, "volume_Å³": 18.7, "moment_μB": 0.0}, "jump_Å": 3.4, "neighbours_left_behind": 9, "other_atoms_that_moved_over_1_Å": [], "band": [[0.0, 0.0], [0.6, 0.43], [1.1, 1.1], [1.8, 1.46], [2.5, 1.05], [3.0, 0.54], [3.4, 0.29]], "moved_with_spin": false, "rise_in_the_cell's_pressure_from_start_to_top_GPa": 0.29, "estimated_change_at_a_relaxed_volume_eV": {"barrier": -0.01}}}, {"hop": 2, "cell": 1, "between_sites_of": "Ta", "no_barrier": "From both sites the guest relaxed to within 1 Å of one place, so it makes no hop between them.", "no_binding": "The guest's places with and without the vacancy are 1.2 Å apart, so the difference between two sites might count as binding.", "substitution_energy_eV": {"r²SCAN": 1.62, "PBEsol": 1.52, "RPBE": 1.52}, "barrier_of_the_host's_own_atom_eV": {"r²SCAN": 0.37, "PBEsol": 0.37, "RPBE": 0.33}, "vacancy's_formation_energy_with_no_guest_eV": {"r²SCAN": 1.6, "PBEsol": 1.64, "RPBE": 1.47}, "in_r²SCAN": {"with_no_vacancy": {"distance_from_the_site_Å": 0.4, "neighbours": {"N": {"count": 1, "shortest_Å": 2.57, "mean_Å": 2.57}, "Ta": {"count": 11, "shortest_Å": 2.6, "mean_Å": 3.04}}, "charge_e": -0.71, "volume_Å³": 18.7, "moment_μB": 0.0}, "at_the_start": {"neighbours": {"Ta": {"count": 10, "shortest_Å": 2.87, "mean_Å": 3.1}}, "charge_e": -0.46, "volume_Å³": 20.3, "moment_μB": 0.0, "atoms_near": "N -2.26 0.49 -1.23; Ta 2.34 -1.34 -0.97; Ta 2.57 1.03 0.86; Ta -2.45 -1.48 -0.70; Ta 1.49 -1.34 2.23; Ta -0.61 -2.80 0.89; Ta 0.41 1.31 2.73; Ta 0.46 3.00 0.38; N 0.11 2.52 -1.78; Ta -0.33 -2.23 -2.36; Ta 2.00 1.80 -2.10; Ta -1.95 2.50 -1.58"}}}, {"hop": 3, "cell": 2, "between_sites_of": "Ta", "barrier_eV": {"r²SCAN": 0.37, "PBEsol": 0.46, "RPBE": 0.31}, "end_over_start_eV": {"r²SCAN": -0.46, "PBEsol": -0.35, "RPBE": -0.36}, "substitution_energy_eV": {"r²SCAN": 1.24, "PBEsol": 1.15, "RPBE": 1.15}, "binding_to_the_vacancy_eV": {"r²SCAN": 0.72, "PBEsol": 0.65, "RPBE": 0.66}, "activation_over_the_host's_own_atom_eV": {"r²SCAN": -0.92, "PBEsol": -0.74, "RPBE": -0.88}, "barrier_of_the_host's_own_atom_eV": {"r²SCAN": 0.56, "PBEsol": 0.56, "RPBE": 0.53}, "vacancy's_formation_energy_with_no_guest_eV": {"PBEsol": 4.45, "RPBE": 4.03}, "log10_of_the_hop's_rate_per_s": {"100 °C": {"r²SCAN": 7.9, "PBEsol": 6.6, "RPBE": 8.8, "spread": 2.2}, "400 °C": {"r²SCAN": 10.4, "PBEsol": 9.7, "RPBE": 10.9, "spread": 1.2}}, "in_r²SCAN": {"with_no_vacancy": {"distance_from_the_site_Å": 0.3, "neighbours": {"N": {"count": 1, "shortest_Å": 2.59, "mean_Å": 2.59}, "Ta": {"count": 11, "shortest_Å": 2.65, "mean_Å": 3.01}}, "charge_e": -0.82, "volume_Å³": 19.5, "moment_μB": 0.0}, "at_the_start": {"neighbours": {"N": {"count": 1, "shortest_Å": 2.47, "mean_Å": 2.47}, "Ta": {"count": 9, "shortest_Å": 2.64, "mean_Å": 3.01}}, "charge_e": -0.64, "volume_Å³": 21.1, "moment_μB": 0.0, "atoms_near": "N 2.13 0.31 1.21; Ta -1.69 0.48 -1.98; Ta 0.04 -2.86 0.38; Ta 0.84 1.92 -1.99; Ta 1.02 -0.62 2.68; Ta -0.94 1.46 2.37; Ta -1.94 -1.17 1.92; Ta 2.92 0.35 -0.68; N -0.02 2.85 1.19; Ta -1.40 3.00 -0.37; Ta -3.47 0.20 -0.12"}, "at_the_top": {"neighbours": {"Ta": {"count": 9, "shortest_Å": 2.65, "mean_Å": 3.11}}, "charge_e": -0.51, "volume_Å³": 21.4, "moment_μB": 0.0, "atoms_near": "Ta -2.04 1.26 -1.12; Ta -0.31 -2.32 1.29; N 0.90 -2.49 -0.92; Ta 2.65 1.02 0.05; N 1.91 1.00 1.93; Ta 0.45 2.67 -1.12; Ta 2.56 -1.81 0.13; Ta 0.71 0.00 3.19; Ta -2.82 -1.90 -0.02; Ta -2.23 -0.49 2.63; Ta -2.03 -0.92 -2.81"}, "moving_most_across_the_top": "the guest", "at_the_end": {"neighbours": {"N": {"count": 1, "shortest_Å": 2.34, "mean_Å": 2.34}, "Ta": {"count": 12, "shortest_Å": 2.84, "mean_Å": 3.15}}, "charge_e": -0.52, "volume_Å³": 20.3, "moment_μB": 0.0}, "jump_Å": 2.48, "neighbours_left_behind": 6, "other_atoms_that_moved_over_1_Å": [], "band": [[0.0, 0.0], [0.2, 0.05], [0.7], [1.1, 0.37], [0.22], [1.9, -0.13], [2.2], [2.5, -0.46]], "moved_with_spin": false, "rise_in_the_cell's_pressure_from_start_to_top_GPa": 0.2, "estimated_change_at_a_relaxed_volume_eV": {"barrier": 0.0}}}, {"hop": 4, "cell": 3, "between_sites_of": "Ta", "no_barrier": "The guest hardly rests at its start, as its path rises by under 0.05 eV, on the band or in the single points.", "no_binding": "The pair falls from its start with hardly any barrier, so that is no resting place.", "substitution_energy_eV": {"r²SCAN": 2.52, "PBEsol": 2.32, "RPBE": 2.38}, "barrier_of_the_host's_own_atom_eV": {"r²SCAN": 0.63, "PBEsol": 0.56, "RPBE": 0.64}, "vacancy's_formation_energy_with_no_guest_eV": {"r²SCAN": 2.87, "PBEsol": 2.98, "RPBE": 2.57}, "in_r²SCAN": {"with_no_vacancy": {"distance_from_the_site_Å": 0.4, "neighbours": {"N": {"count": 2, "shortest_Å": 2.14, "mean_Å": 2.25}, "Ta": {"count": 9, "shortest_Å": 2.6, "mean_Å": 2.85}}, "charge_e": -0.77, "volume_Å³": 17.4, "moment_μB": 0.0}, "at_the_start": {"neighbours": {"N": {"count": 2, "shortest_Å": 2.16, "mean_Å": 2.22}, "Ta": {"count": 9, "shortest_Å": 2.58, "mean_Å": 2.92}}, "charge_e": -0.63, "volume_Å³": 18.8, "moment_μB": 0.0, "atoms_near": "N 1.85 0.61 -0.95; N -0.98 -1.76 1.07; Ta 1.51 1.97 0.71; Ta -2.60 -0.38 0.26; Ta -1.38 0.25 -2.37; Ta 1.54 -1.21 -1.94; Ta -0.85 -0.24 2.65; Ta -1.07 -2.52 -0.94; Ta -1.43 2.53 -0.30; Ta 1.06 2.05 -2.42; N -2.60 0.78 2.05; N -1.06 2.46 -2.36; N 0.81 3.41 -0.71; Ta 0.77 -3.15 1.54"}}}], "run_times": ["r²SCAN relaxations and elastic bands in our DFT code, for a hop into a vacancy, 3 runs (99 atoms): 32 to 48 s each on one H100.", "searches for lower electronic states, and single points in r²SCAN, PBEsol and RPBE, in our DFT code, 6 runs (99 to 100 atoms): 51 to 147 s each on one H200.", "a search for paths on the learned potential PET-MAD-S 1.6, 4 runs (99 atoms): 115 to 415 s each on 4 vCPUs (AMD EPYC, Intel Xeon).", "r²SCAN relaxations and elastic bands in our DFT code, for a hop into a vacancy, 4 runs (99 atoms): 699 to 1,752 s each on 16 vCPUs (AMD EPYC, AMD EPYC 9755, Intel Xeon, Intel Xeon 6975P-C).", "searches for lower electronic states, and single points in r²SCAN, PBEsol and RPBE, in our DFT code, 5 runs (99 to 100 atoms): 65 to 187 s each on one H100.", "r²SCAN relaxations in our DFT code, of a guest on the host's site, 4 runs (100 atoms): 247 to 657 s each on 8 vCPUs (AMD EPYC, Intel Xeon).", "searches for lower electronic states, and single points in r²SCAN, PBEsol and RPBE, in our DFT code, 4 runs (100 atoms): 1,282 to 2,093 s each on 16 vCPUs (AMD EPYC, Intel Xeon).", "r²SCAN relaxations and elastic bands in our DFT code, for a hop into a vacancy (99 atoms): 36 s on one H200.", "r²SCAN relaxation of an element's crystal in our DFT code, 2 runs (1 atoms): 8 to 11 s each on 8 vCPUs (AMD EPYC).", "PBEsol relaxation of an element's crystal in our DFT code, 2 runs (1 atoms): 6 to 8 s each on 8 vCPUs (AMD EPYC).", "RPBE relaxation of an element's crystal in our DFT code, 2 runs (1 atoms): 7 to 9 s each on 8 vCPUs (AMD EPYC)."]}